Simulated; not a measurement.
{"film": "NiAl", "face": "NiAl(100)", "precursor": "NiCl2", "co_reactants": ["Al(CH3)3"], "about": "A calculated cycle of thermal atomic layer deposition (ALD), in growth on one face of the film itself, so it says nothing of nucleation on another material. Its values are calculated, and use a measurement only where they say so. The precursor and the process may never have been tried, and volatility wasn't calculated. * marks an adsorbed species, (g) a gas and (s) a solid. Formulas show which atoms are joined, and no multiple bonds.", "caveat": "In rev-vdW-DF2's tests of this slab with Cl, CO and an adatom, a finer k-mesh than the energies' moved an energy of adsorption by up to 0.02 eV (1.4%), a wider cell (where the site was the same) by 0.007 eV (0.4%), and more held layers by 0.03 eV (1.9%), where the percentages are of those energies' mean size.", "series": ["Thermal ALD on NiAl(100) with Al(CH3)3, in which the metal's precursor changes", "Thermal ALD on NiAl(100) from NiCl2, in which the co-reactant changes", "Thermal ALD from NiCl2 and Al(CH3)3, in which the film or its face changes"], "conditions": "NiCl2 at 10 Pa for 2 s, then Al(CH3)3 at 100 Pa for 10 s, each followed by 5 s in vacuum. Single NiCl2 units are in equilibrium with larger molecules, which are taken to land as such units with no barrier. Single Al(CH3)3 units are in equilibrium with larger molecules, which are taken to land as such units with no barrier.", "method": {"slab": "The slab was cut from the crystal at rev-vdW-DF2's lattice (a = 2.881 Å), and is 8.6 Å thick, with its lowest 57% of atoms held and Al outermost. In rev-vdW-DF2 its surface energy is 26% above that of the lowest face that was tried, (110), at chemical potentials midway between those of the film's equilibria with its two neighbouring solids.", "dft": "Plane-wave PAW DFT in our DFT code. Each adsorbed fragment and each step was calculated alone on a slab about 11 to 14 Å wide. Learned potentials proposed poses and paths, and rev-vdW-DF2 gave the structures and the adsorbates' harmonic vibrations. r²SCAN+rVV10, optB88-vdW and RPBE are single points on those. optB88-vdW is close kin to rev-vdW-DF2, so their agreement shows little. RPBE has no dispersion, and can leave a molecule unbound on those structures, which acts as a false barrier to its landing, so its kinetics means little for bulky precursors.", "network": "The steps were listed by rule: the loss of each ligand, the scissions of small fragments, chosen transfers of H and of ligands, and the ways to volatile products. A step outside that list may be faster. A metal complex or silane that any of our cycles doses is taken only in the pose in which it lands, even where a step makes it on the face. Some have a form that is lower by 0.2 to about 2 eV, so such a step can be far too slow. No step here joins C* to C2*, which can matter. The co-reactant by itself runs on all this cycle's steps, which depend on the precursor's ligands, so its own deposit, and whether growth counts as self-limited, can differ greatly between cycles on one face.", "rates": "Harmonic transition-state theory, on the adsorbates' own modes less a saddle's lowest, with those under 50 cm⁻¹ raised to that, and ideal gases with their full entropy. There's no tunnelling, and equivalent paths count once. Diffusion and a molecule's landing in its adsorbed state are assumed to have no barrier. An atom joins or leaves a solid, with no barrier, as a bare adatom. On a flat face a lone one usually lies well above the solid, so the last ligand may leave more easily at a real step or island. A metal atom can also do so with one of the face's O, as at a kink, and in a further run with one halogen. Either can give etching, which may or may not be real. Where DFT's layers of a compound film's own elements, or of Al or Zn, gather into islands, atoms also pass straight between those and the solids, which can speed etching as well as growth, though a step's values are a lone adatom's. Other atoms first have to leave theirs.", "simulation": "Our own mean-field rate equations, with 15 sites a nm² and nothing fitted to measurements, ran from the clean face for up to 100 cycles. Residues can go on building up for thousands, so even a growth that isn't marked as still changing may later fall, or stop. By-products never return, one with a metal, Si or B but no C or H leaves no faster than its vapour pressure in that functional allows (where it isn't also a reactant, and the calculated solids and 100 Pa of O2 can make it up; RPBE's is often many powers of ten above the others', and can give false etching), and the face keeps its structure. In a cycle, residues stay on top and block the face, and a solid that their chemical potentials favour is only noted. The precursor was also run by itself, on the steps that all its cycles on this face share, and once more with its metal's carbides, nitrides, oxides and phosphides free to grow and one atomic layer of the film within reach. Any carbon of its own can also become graphite, with no barrier, in a third such run, and in no other. In those three its own O, and its N except on a nitride, are crowded as its other fragments are. No other solid has a surface of its own, so the model can miss the growth of an oxide that ends a real window. The cycles ended sooner only where they repeated exactly, or were very slow to integrate. Any others are marked as still changing if their deposit varied by over 5% plus 0.005 atoms a nm² in the last 30, unless they swing. A swing's mean can depend on the time steps. The metal and each calculated compound of the film's two elements can grow, with no barrier to nucleation or to mixing, though a bare metal atom reaches a compound only through its pure solid, and one atomic layer of the earlier film can react in each cycle, or in the whole of a reactant's run by itself. Many windows rest on that depth. Bare foreign adatoms that are under 1e-20 a site name no solid, unless the face also holds islands of them, or bare carbon chains.", "crowding": "A fragment's binding weakens as in DFT's layers of it, or of one with the same two or more atoms other than H, and steeply beyond the densest, which a small cell can make too sharp for a large ligand. Any other, and NH3, is raised by the layer's spreading pressure times its van der Waals footprint, and if it's volatile by at most its binding. Any attraction in DFT's layers is left out, unless single atoms gather into islands. A gas with a calculated vapour pressure counts as volatile above 1e-4 Pa, a sharp switch that can itself start or stop the growth. Only this cycle's own layers lend their curves, so another cycle on this face may crowd the same fragment differently. A molecule that may lie on top of the layer takes almost no room, so one that evaporates slowly can pile up past a layer. A metal complex's saddle is raised as its reactants are, and any other by the mean of its two sides. There are no hydrogen bonds between unlike species, so NH3 and H2O are hindered too much. In 5678 of our rev-vdW-DF2 calculations of a fragment or a saddle in a layer of another, made after this rule was chosen, the mean rise was 0.52 eV, and 0.80 eV by this rule, whose mean error was 0.50 eV (77% of the rises' mean size). 40% of those layers were of O, CO, Cl or F, and 75% on pure metals. A full layer can jam, since a step's products need their whole size in it, which can give a false lack of growth. Growth can be very sensitive to those sizes: making one residue 7% smaller cut one cycle's a hundredfold, and giving fragments that differ only in H their own sizes, in place of one, moved some onsets by over 200 K, in several functionals alike. The model also assumes that H crowds only H, that bare metal atoms crowd only each other, that a co-reactant's own O, N, halogen, Si, B, Al or Zn species crowd only each other (but for O beside a halide or oxide precursor), and that all the rest crowd each other. In DFT's layers those groups do crowd each other. The assumption stands in for a real layer's defects and for reactions on top of it, so the groups' amounts can add up to more than a real face holds. One further run has a single group."}, "checks_against_measurements": ["This model missed our pass mark against published processes (70% of each outcome right, and temperatures within 50 K, better than guessing their median and 75% in order). So did an earlier version, whose cases guided its changes. It ran at its own doses, on flat faces, and is fitted to no case, but wasn't built blind to any. Growth counted, self-limited or not, at any temperature that the paper tried, unless one foreign solid stayed favoured. The figures are rev-vdW-DF2's. Its new cases are too few for a pass. Of 6 processes that grew the metal, it grew it in 3, but all of those are just old cases with one more dose. In 6 that grew an oxide or a nitride, it grew no metal, but nothing else either. For 7 precursors, its temperatures of decomposition were a mean 219 K from the published ones (42% of the absolute temperature; +162 K with its sign), or 120 K (23%; +40 K) if their carbon can become graphite, against 85 K for guessing their median. Many of the published ones are only upper bounds, and one is disputed. On the old cases, which are no test of the changes, it grew the metal in 19 of the 24 that did (RPBE in 4, and rev-vdW-DF2 in 2 if every adsorbate crowds every other), and wrongly in 3 of the 11 that didn't. It was off by 78 K (16%; +58 K) in 18 lowest reported temperatures of growth, against 47 K for guessing, and by 267 K (50%; +255 K) in 8 of decomposition, or 126 K (24%; +37 K) with graphite, against 86 K. Temperatures outside 50 to 650 °C count as those ends, and without graphite 9 of the 15 precursors didn't decompose below 650 °C. Most of the processes that grew the metal burn the ligands of Ru, Rh or Ir, and none confirms the model's growth from a chloride, or of a silicide or an aluminide.", "The model also missed our pass mark on published processes for Co, Cu, Ni, Pt, W and four nitrides, with no silicide or aluminide among them. They were listed beforehand, but the model was then changed after runs on closely related cycles, and a few weren't calculated. In rev-vdW-DF2 it grew the metal in 13 of 15 that did (7 if every adsorbate crowds every other, and 4 in RPBE), though two of those were only a Cu precursor's own decomposition. The count stayed at 13 until more of nitrogen's steps were added, which made it 14, but that came after these results had been seen, so the gain is no test. It grew the metal in just 2 of 12 more that had been set aside as poorer tests. It grew a conducting nitride in 2 of 10 that did, and only from 450 °C. Of 28 that gave an oxide, another nitride or nothing, it wrongly grew the conductor in 11 (4 with that crowding), and nothing in 14. With O₂ or O₃ as the only co-reactant, all 12 processes of Co, Cu, Ni and W really gave oxides, but it gave the metal in 7. It was off by a mean 122 K (23% of the absolute temperature; +89 K with its sign) in 11 lowest reported temperatures of growth, most of all on the nitrides, against 79 K for guessing their median. In 11 temperatures of decomposition, many only bounds and none on Cu or Ni, it was off by 264 K (51%; +264 K), or 135 K (26%; +84 K) with graphite, against 66 K. Those figures count as 650 °C the 2 that didn't grow below that, and the 7 that didn't decompose (1 with graphite).", "Against the tabulated enthalpies of 26 whole reactions of 12 precursors (halides, carbonyls and RuO₄), for each molecule of precursor, the mean absolute error was 1.57 eV (47% of the mean size) in rev-vdW-DF2, 1.59 (47%) in r²SCAN+rVV10, 1.94 (57%) in optB88-vdW and 1.76 (52%) in RPBE. Every one was too far uphill in every method, so the methods' spread doesn't show this error. VASP repeated three of them in all but RPBE, and was a further 0.05 to 0.36 eV uphill (2% to 13% of the error). In rev-vdW-DF2, 93 differences between them of over 0.3 eV (5.1 on average) were 15% off, and 95% had the right sign. So rev-vdW-DF2 missed our pass mark (0.5 eV and 15%). For 3 that burn two precursors' ligands, the mean absolute error was 5.53 eV (8.9% of the mean size) in rev-vdW-DF2, 4.46 (7.1%) in r²SCAN+rVV10, 5.67 (9.1%) in optB88-vdW and 4.88 (7.8%) in RPBE. So rev-vdW-DF2 missed our pass mark (the same).", "Against 15 barriers of small molecules on Ru, Rh, Ir and NiAl, derived from measurements (three are those of functionals that match molecular beams, one of them RPBE), the mean absolute error was 0.41 eV (46% of the mean size) in rev-vdW-DF2, 0.50 (55%) in r²SCAN+rVV10, 0.35 (39%) in optB88-vdW and 0.16 (18%) in RPBE. On average rev-vdW-DF2 put the 7 from the gas 0.56 eV (77%) too low, the 5 splittings on the surface 0.29 eV (31%) too low and the 3 recombinations 0.28 eV (22%) too high. In rev-vdW-DF2, 29 differences between them of over 0.2 eV (0.87 on average) were 58% off, and 86% had the right sign. So rev-vdW-DF2 missed our pass mark (0.2 eV and 25%, with differences under 50% off and 85% right in sign). RPBE met it. Trends between faces are barely tested. No measured case had a halogen, a precursor or a large ligand, or was on Mo or a silicide.", "Against 9 binding energies of H, O and small molecules on Ru, Rh and Ir, derived from measurements, the mean absolute error was 0.33 eV (29% of the mean size) in rev-vdW-DF2, 0.49 (43%) in r²SCAN+rVV10, 0.33 (29%) in optB88-vdW and 0.29 (25%) in RPBE. In rev-vdW-DF2, all of them were too strong. RPBE's error is mostly that of NH₃ and two alkanes, which it binds too weakly or not at all. In rev-vdW-DF2, 7 differences between them of over 0.2 eV (0.61 on average) were 25% off, and 100% had the right sign. So rev-vdW-DF2 missed our pass mark (0.2 eV and 25%, with differences under 50% off and 85% right in sign). Trends between faces are barely tested. No measured case had a halogen, a precursor or a large ligand, or was on Mo or a compound."], "this_network": {"fragments": 36, "steps": {"with a saddle": 48, "with an estimated top": 5, "dropped, since a fragment of theirs falls apart by itself": 2, "left out for want of a value": 1}, "layers": 11, "left_out": ["AlCl* + H* → Al* + HCl*"]}, "how_steps_are_given": "Each functional's list is the reaction energy and the barrier (electronic, in eV), and log10 of the rate constant per second at 200, 300 and 400 °C. All are for the bare face, and count from reactants that lie apart, so crowding changes them. A rate is the constant times each reactant's coverage, and a landing's is for one site at its dose's pressure. The bonds and the prefactor are rev-vdW-DF2's, and the prefactor goes with the electronic barrier at 300 °C. The lists of fastest steps rank only scissions, chosen transfers and desorption, and not additions or most other reverse steps, which may be faster.", "cycle": {"simulation": "rev-vdW-DF2's at 225 °C", "outcome": "self-limited growth, off the film's composition, with solid C favoured", "its last cycle's balance for each Ni atom, to two figures, without traces but with side reactions, which an endless supply of gas can make huge": "2 Al(CH3)3(g) + 0.41 [NiCl2]2(g) + 0.19 NiCl2(g) → 0.016 Ni3Al(s) + 0.95 Ni(s) + 2 Al(CH3)2Cl(g) + 0.65 C2H4(g) + 0.55 H2(g) + 0.54 CH3(g) + 0.2 CH4(g)", "route": "One closed route along that cycle's net flows, for one unit of Ni. Others run beside it, so its net reaction needn't be the balance.", "net": {"reaction": "2 Al(CH3)3(g) + 1/2 [NiCl2]2(g) → Ni(s) + 2 Al(CH3)2Cl(g) + 2 CH3(g)", "electronic energy, and free energy at 200, 300 and 400 °C with each gas at 1 bar, in eV": {"rev-vdW-DF2": [0.3, -0.72, -0.9, -1.08], "r²SCAN+rVV10": [0.26, -0.76, -0.94, -1.12], "optB88-vdW": [0.29, -0.74, -0.92, -1.09], "RPBE": [0.41, -0.62, -0.8, -0.98]}, "agreement": "The functionals agree on the sign at 300 °C, where they differ by up to 0.14 eV, or 16% of its mean size.", "by_other_methods": {"about": "Enthalpy at 298 K, partly from measurement. The gases and the solid's free atoms are in each method, in Gaussians, with rev-vdW-DF2's vibrations. The atoms condense by their elements' measured enthalpies of sublimation (CRC Handbook, 2000), and a compound forms from its elements in rev-vdW-DF2. It has no spin–orbit coupling, whose lowering of a heavy atom would put deposition further downhill. No rate or simulation uses it. Against the tabulated enthalpies of 12 reductions of gaseous halides and oxides by H₂, the mean absolute error was 0.46 eV (20% of the mean size) in ωB97M-V, 0.55 (23%) in ωB97M(2) and 0.35 (15%) in CCSD(T). So ωB97M-V missed our pass mark (0.5 eV and 15%). On the 26 reactions by which the slabs' methods were checked, the mean absolute error was 0.72 eV (21% of the mean size) in ωB97M-V, 0.85 (25%) in ωB97M(2) and 0.32 (9.4%) in CCSD(T). On the 3 that burn ligands, the mean absolute error was 1.68 eV (2.7% of the mean size) in ωB97M-V, 1.68 (2.7%) in ωB97M(2) and 0.32 (2.1%) in CCSD(T) (on the 1 that gave a value). No scored case had Rh or Ir. The double hybrid ωB97M(2) can break down on Ni and Co complexes: it gives 4.0 eV for Ni(CO)4 → Ni + 4 CO, over twice CCSD(T)'s 1.9. No scored case had Co.", "enthalpy_at_25_°C_eV": {"ωB97M-V": 0.49, "ωB97M(2)": 0.71}}}, "doses": [{"dose": "NiCl2", "sum": "1/2 [NiCl2]2(g) → Ni(s) + 2 Cl*", "steps": [{"step": "[NiCl2]2(g) → 2 NiCl2*", "times": "1/2", "rev-vdW-DF2": [-9.99, 0.0, 3.5, 2.4, 1.1], "r²SCAN+rVV10": [0.0], "optB88-vdW": [-10.05, 0.0, 3.4, 2.2, 0.9], "RPBE": [-8.23, 0.0, 0.0, -1.1, -2.0]}, {"step": "NiCl2* → NiCl* + Cl*", "rev-vdW-DF2": [-0.15, 0.16, 10.9, 11.2, 11.5], "r²SCAN+rVV10": [-0.08, 0.22, 10.3, 10.8, 11.0], "optB88-vdW": [-0.17, 0.16, 11.0, 11.3, 11.5], "RPBE": [-0.2, 0.15, 11.1, 11.3, 11.5], "bonds_at_the_saddle": "Ni–Cl 2.92 Å", "log10_prefactor": 12.7}, {"step": "NiCl* → Ni* + Cl*", "rev-vdW-DF2": [-0.03, 0.32, 9.2, 9.8, 10.2], "r²SCAN+rVV10": [0.07, 0.41, 8.3, 9.0, 9.5], "optB88-vdW": [-0.06, 0.31, 9.3, 9.9, 10.3], "RPBE": [-0.04, 0.34, 9.0, 9.6, 10.1], "bonds_at_the_saddle": "Ni–Cl 2.93 Å", "log10_prefactor": 12.6}, {"step": "Ni* → Ni(s)", "reaction_energy_eV": {"rev-vdW-DF2": 0.21, "r²SCAN+rVV10": -0.05, "optB88-vdW": 0.28, "RPBE": 0.38}}]}, {"dose": "Al(CH3)3", "sum": "2 Al(CH3)3(g) + 2 Cl* → 2 Al(CH3)2Cl(g) + 2 CH3(g)", "steps": [{"step": "Al(CH3)3(g) → Al(CH3)3*", "times": "2", "rev-vdW-DF2": [-1.49, 0.0, 5.0, 4.9, 4.9], "r²SCAN+rVV10": [-1.74, 0.0, 5.0, 4.9, 4.9], "optB88-vdW": [-1.47, 0.0, 5.0, 4.9, 4.9], "RPBE": [-0.5, 0.0, 3.9, 3.2, 2.8]}, {"step": "Al(CH3)3* → Al(CH3)2* + CH3*, with no saddle by assumption", "times": "2", "note": "Many starts of Al(CH3)3* fell apart as they relaxed on the learned potential PET-MAD, so the simulation lets it split and rejoin with no saddle, beside any path that has one. DFT didn't test that.", "reaction_energy_eV": {"rev-vdW-DF2": -0.74, "r²SCAN+rVV10": -0.69, "optB88-vdW": -0.77, "RPBE": -0.96}}, {"step": "Al(CH3)2* + Cl* → Al(CH3)2Cl*", "times": "2", "rev-vdW-DF2": [0.19, 0.35, 8.8, 9.5, 9.9], "r²SCAN+rVV10": [0.22, 0.42, 8.1, 8.8, 9.4], "optB88-vdW": [0.14, 0.31, 9.3, 9.8, 10.2], "RPBE": [0.27, 0.41, 8.2, 8.9, 9.5], "bonds_at_the_saddle": "Al–Cl 3.12 Å", "log10_prefactor": 12.5}, {"step": "Al(CH3)2Cl* → Al(CH3)2Cl(g)", "times": "2", "rev-vdW-DF2": [1.97, 1.97, -2.6, 0.9, 3.4], "r²SCAN+rVV10": [2.16, 2.16, -4.6, -0.7, 2.0], "optB88-vdW": [2.01, 2.01, -3.0, 0.6, 3.1], "RPBE": [1.07, 1.07, 7.0, 8.8, 10.1], "log10_prefactor": 18.2}, {"step": "CH3* → CH3(g)", "times": "2", "rev-vdW-DF2": [2.71, 2.71, -12.1, -7.3, -4.0], "r²SCAN+rVV10": [2.61, 2.61, -11.1, -6.5, -3.3], "optB88-vdW": [2.72, 2.72, -12.2, -7.4, -4.1], "RPBE": [2.31, 2.31, -7.9, -3.9, -1.0], "log10_prefactor": 16.5}]}]}, "competing_reactions": {"fastest_steps_of_each_reactant_and_ligand": {"NiCl2*": [{"step": "Al(CH3)3* + NiCl2* → Al(CH3)3Cl* + NiCl*", "note": "Its top isn't a converged saddle, but is held where a learned potential's was. In DFT further bonds parted beyond its top.", "rev-vdW-DF2": [0.07, 0.21, 10.9, 11.3, 11.6], "r²SCAN+rVV10": [0.16, 0.3, 10.0, 10.6, 10.9], "optB88-vdW": [0.03, 0.2, 11.0, 11.4, 11.7], "RPBE": [0.13, 0.33, 9.7, 10.3, 10.7], "log10_prefactor": 13.2}, {"step": "NiCl2* → NiCl* + Cl*", "values": "as above"}, {"step": "Al(CH3)2* + NiCl2* → Al(CH3)2Cl* + NiCl*", "note": "In DFT further bonds parted beyond its top.", "rev-vdW-DF2": [0.03, 0.43, 7.9, 8.7, 9.3], "r²SCAN+rVV10": [0.15, 0.53, 6.8, 7.8, 8.5], "optB88-vdW": [-0.03, 0.4, 8.2, 9.0, 9.5], "RPBE": [0.06, 0.55, 6.6, 7.7, 8.4], "bonds_at_the_saddle": "Ni–Cl 3.26 Å, Al–Cl 4.01 Å", "log10_prefactor": 12.5}, {"step": "NiCl2* → NiCl2(g)", "rev-vdW-DF2": [5.54, 5.54, -41.1, -30.9, -23.8], "r²SCAN+rVV10": [5.37, 5.37, -39.3, -29.5, -22.6], "optB88-vdW": [5.55, 5.55, -41.2, -31.0, -23.9], "RPBE": [4.45, 4.45, -29.5, -21.4, -15.7], "log10_prefactor": 17.7}], "Al(CH3)3*": [{"step": "Al(CH3)3* → Al(CH3)2* + CH3*", "rev-vdW-DF2": [-0.74, 0.01, 12.4, 12.4, 12.4], "r²SCAN+rVV10": [-0.69, 0.13, 11.2, 11.4, 11.6], "optB88-vdW": [-0.77, 0.0, 12.7, 12.6, 12.6], "RPBE": [-0.96, 0.0, 13.0, 12.9, 12.9], "bonds_at_the_saddle": "Al–C 3.02 Å", "log10_prefactor": 12.5}, {"step": "Al(CH3)3* + NiCl2* → Al(CH3)3Cl* + NiCl*", "values": "as above"}, {"step": "Al(CH3)3* → Al(CH3)3(g)", "rev-vdW-DF2": [1.49, 1.49, 3.5, 6.1, 7.9], "r²SCAN+rVV10": [1.74, 1.74, 0.9, 3.9, 6.0], "optB88-vdW": [1.47, 1.47, 3.7, 6.2, 8.0], "RPBE": [0.5, 0.5, 13.0, 13.1, 13.1], "log10_prefactor": 19.2}], "CH3*": [{"step": "CH3* → CH2* + H*", "rev-vdW-DF2": [-0.2, 1.3, -0.3, 1.8, 3.4], "r²SCAN+rVV10": [-0.18, 1.35, -0.9, 2.9], "optB88-vdW": [-0.26, 1.34, -0.7, 1.5, 3.0], "RPBE": [-0.08, 1.41, -1.5, 0.8, 2.5], "bonds_at_the_saddle": "C–H 1.59 Å", "log10_prefactor": 13.2}, {"step": "CH3* → CH3(g)", "values": "as above"}]}, "the_precursor_alone": {"about": "One dose and purge of the precursor on the clean face at 400 °C, in rev-vdW-DF2's simulation.", "gases_given_off_less_taken_up_per_nm2": {"NiCl2(g)": -22, "Cl2(g)": 7.1, "AlCl3(g)": 4.1, "[NiCl2]2(g)": -0.071}, "left_on_each_nm2": {"Ni*": 12, "Cl*": 6.5, "AlCl3*": 3.1, "NiCl2*": 0.98}, "doubt": "For its gases to leave at 400 °C, the model's crowding has to weaken their binding: Cl2's by at least 3.6 eV. On a real face they may stay, or react in another way.", "one_of_its_routes": "NiCl2(g) → Ni(s) + Cl2(g)", "steps": [{"step": "NiCl2(g) → NiCl2*", "rev-vdW-DF2": [-5.54, 0.0, 3.4, 3.8, 3.8], "r²SCAN+rVV10": [-5.37, 0.0, 3.2, 3.8, 3.8], "optB88-vdW": [-5.55, 0.0, 3.5, 3.8, 3.8], "RPBE": [-4.45, 0.0, 3.9, 3.8, 3.8]}, {"step": "NiCl2* → NiCl* + Cl*", "values": "as above"}, {"step": "NiCl* → Ni* + Cl*", "values": "as above"}, {"step": "2 Cl* → Cl2(g)", "note": "No minimum was found for Cl2*, whose pieces stand for it.", "rev-vdW-DF2": [5.8, 5.8, -45.7, -35.1, -27.7], "r²SCAN+rVV10": [6.28, 6.28, -50.9, -39.3, -31.3], "optB88-vdW": [5.9, 5.9, -46.8, -36.0, -28.4], "RPBE": [5.17, 5.17, -39.0, -29.6, -23.0], "log10_prefactor": 15.9}, {"step": "Ni* → Ni(s)", "values": "as above"}]}, "by_thermodynamics": {"about": "Each reactant's most favourable overall reaction by itself or with the film, whatever its rate, among the calculated solids and this network's gases, by rev-vdW-DF2's free energy at 300 °C.", "NiCl2": {"reaction": "19/6 NiAl(s) + NiCl2(g) → 5/6 Ni5Al3(s) + 2/3 AlCl3(s)", "electronic energy, and free energy at 200, 300 and 400 °C with each gas at 1 bar, in eV": {"rev-vdW-DF2": [-3.9, -2.82, -2.61, -2.4], "r²SCAN+rVV10": [-3.54, -2.46, -2.25, -2.04], "optB88-vdW": [-4.05, -2.97, -2.76, -2.55], "RPBE": [-2.56, -1.48, -1.27, -1.06]}, "agreement": "The functionals agree on the sign at 300 °C, where they differ by up to 1.49 eV, or 67% of its mean size."}, "Al(CH3)3": {"reaction": "2 NiAl(s) + Al(CH3)3(g) → Ni2Al3(s) + 3/4 C(s) + 9/4 CH4(g)", "electronic energy, and free energy at 200, 300 and 400 °C with each gas at 1 bar, in eV": {"rev-vdW-DF2": [-1.76, -2.04, -2.1, -2.16], "r²SCAN+rVV10": [-1.78, -2.06, -2.12, -2.18], "optB88-vdW": [-1.71, -1.98, -2.04, -2.1], "RPBE": [-1.58, -1.86, -1.92, -1.98]}, "agreement": "The functionals agree on the sign at 300 °C, where they differ by up to 0.20 eV, or 10% of its mean size."}}, "decomposition_in_the_gas": {"method": "Single points in Gaussian bases in our DFT code, on PBE0-D3(BJ) structures, for the single steps that a search with the learned potential OrbMol-v2 found likeliest. Saddles have transition-state theory's rates, and bonds that break without one a ceiling, from rejoining at every collision. The rates are for 10 Pa of the vapour in 100 Pa of N2, and are forward ones alone, so less is lost where the products rejoin. Surfaces, chains and routes of several steps aren't counted, and can be far faster. Against 5 measured rates of silanes' and aluminium alkyls' eliminations at high pressure, the rates were off by a mean factor of 18.1 in ωB97M-V, 19.8 in PBE0-D3(BJ) and 86.0 in r²SCAN-D4. As free-energy barriers, in ωB97M-V, 8 differences between them of over 0.2 eV (0.68 on average) were 29% off, and 100% had the right sign. So ωB97M-V missed our pass mark (tenfold, with differences under 50% off and 85% right in sign). No transition metal's rate was checked, nor the slowing at low pressure. These rates aren't in the simulation.", "NiCl2": {"fastest_at_400_°C": "NiCl2 → NiCl + Cl", "doubts": ["These are the rates of the route through single NiCl2 alone, and neither the vapour's rate nor a ceiling on it: at 300 °C it's mostly oligomers, which may decompose far faster by themselves."], "log10 of the calculated channels' forward rate per second at 200, 300 and 400 °C": {"ωB97M-V": [-29.8, -21.9, -16.8], "PBE0-D3(BJ)": [-31.4, -23.2, -17.9], "r²SCAN-D4": [-35.1, -26.2, -20.6], "ωB97M(2)": [-28.6, -20.9, -16.0], "CCSD(T)": [-32.5, -24.1, -18.7]}, "notes_on_the_results": {"doubts": ["The splitting of Ni2Cl4 isn't counted as decomposition. In ωB97M-V, under 0.1% of the formula units in 10 Pa are single NiCl2 at 100 °C, and 96.7% at 400 °C. The total lacks their reactions with each other, and the oligomers' own channels."]}}, "Al(CH3)3": {"fastest_at_400_°C": "Al(CH3)3 → Al(CH3)2 + CH3", "log10 of a ceiling on the calculated channels' forward rate per second at 200, 300 and 400 °C": {"ωB97M-V": [-21.6, -14.8, -9.9], "PBE0-D3(BJ)": [-18.9, -12.6, -8.1], "r²SCAN-D4": [-17.6, -11.4, -7.1], "ωB97M(2)": [-21.1, -14.3, -9.6], "CCSD(T)": [-20.3, -13.7, -9.0]}}}}, "simulated_growth": {"about": "Simulated every 25 °C. Growth is the metal's atoms a nm² in the last cycle, and counts from 0.15. It's unlimited, as in chemical vapour deposition, if it's over 30 or if a dose of the precursor by itself still deposits over a quarter as much after 200 to 1,900 s of it, on the shared steps, which lack any traps or routes that this cycle's add. That deposit may then still be changing, by tenfold or more. What one reactant deposits otherwise is named at about that share, and etching is a net loss of the metal. Such rates assume an endless supply of gas. Self-limited growth needn't be saturated, since the cycle may clear the residues that stop a reactant by itself. A window is where growth is self-limited, the metal's share of the deposit is within 9 at.% of the film's, the precursor doesn't go on depositing with its residues, and no foreign solid is named. One is named only if it's favoured at the end of every dose (in unlimited growth, of the precursor's), among the elements and the incomplete set of compounds, nearly all binary, that were calculated. The face also has to hold over one atom a nm² of each of its foreign elements, even if only in whole ligands, so a solid may be favoured within a window too. Of several, the one that gains most for each of its atoms is named, though another may be more stable. All four functionals put every checked deposition from a halide, a carbonyl or RuO4 too far uphill, by about half of its enthalpy's mean size, so a lack of growth, or etching, may be false even where they agree.", "doubt": "For this halide the functionals may err downhill. rev-vdW-DF2's enthalpy of NiCl2(g) → Ni(s) + Cl2(g) at 25 °C is 0.29 eV, 63% under CCSD(T)'s 0.78 (which uses the metal's measured sublimation), and optB88-vdW's is near it. So their growth, above all by the precursor alone, may be false or begin too cold. Any metal from the precursor by itself grows at this compound face's rates, though it would soon cover the face, so such growth may be false. In rev-vdW-DF2 NiCl2's dose is over 10,000 times its vapour pressure at 50 to 275 °C, so it would probably just condense there. The model doesn't let it, so any growth there may be false. In rev-vdW-DF2 at 275 to 400 °C a dose converts or removes nearly all of the main solid in the one layer within reach, so with a deeper reach it might go on. Near or below the simulated amounts of C*, DFT's layers rebuild the face or react, so their saturation is unsure, and a real face may go on reacting.", "rev-vdW-DF2": {"outcomes": {"50 to 250 °C": "self-limited growth, off the film's composition, with solid C favoured", "275 °C": "self-limited growth, off the film's composition, with solid C favoured; a dose converts or removes nearly all of the main solid within reach, so the amounts may depend on that assumed depth", "300 to 350 °C": "self-limited growth, with solid C favoured; a dose converts or removes nearly all of the main solid within reach, so the amounts may depend on that assumed depth", "375 °C": "self-limited growth, off the film's composition, with solid C favoured; a dose converts or removes nearly all of the main solid within reach, so the amounts may depend on that assumed depth", "400 °C": "unlimited growth, off the film's composition, with solid C favoured; a dose converts or removes nearly all of the main solid within reach, so the amounts may depend on that assumed depth", "425 to 650 °C": "unlimited growth, off the film's composition, with solid C favoured; a dose converts or removes nearly all of the main solid within reach, so the amounts may depend on that assumed depth; the co-reactant by itself, from the clean face, goes on depositing its own metal"}, "°C": [100, 150, 200, 250, 300, 350, 400], "Ni in a cycle": [4.7, 5.9, 6.0, 5.3, 8.1, 15, 21], "Al in a cycle": [0, 0.17, 0.1, 0.63, 8.1, 17, 33], "Ni from the precursor alone": [-0.015, 0, 0.073, 0.23, 0.45, 1.9, 7.8], "atoms from Al(CH3)3 alone, in one dose after a long exposure of the clean face": [0, 0, 0, 0.02, 0.023, 0.36], "still_changing_in_the_last_cycle": "250 to 275 °C"}, "r²SCAN+rVV10": {"outcomes": {"50 °C": "self-limited growth, off the film's composition", "75 to 150 °C": "self-limited growth, off the film's composition, with solid C favoured", "175 to 200 °C": "self-limited growth, with solid C favoured", "225 to 300 °C": "self-limited growth, with solid C favoured; a dose converts or removes nearly all of the main solid within reach, so the amounts may depend on that assumed depth", "325 °C": "self-limited growth, off the film's composition, with solid C favoured; a dose converts or removes nearly all of the main solid within reach, so the amounts may depend on that assumed depth", "350 °C": "growth, off the film's composition, with solid C favoured; a dose converts or removes nearly all of the main solid within reach, so the amounts may depend on that assumed depth; the co-reactant by itself, from the clean face, goes on depositing its own metal", "375 to 400 °C": "the cycles deposit an excess of the co-reactant's metal, off the film's composition, with solid C favoured; a dose converts or removes nearly all of the main solid within reach, so the amounts may depend on that assumed depth; the co-reactant by itself, from the clean face, goes on depositing its own metal", "425 to 650 °C": "unlimited growth, off the film's composition, with solid C favoured; a dose converts or removes nearly all of the main solid within reach, so the amounts may depend on that assumed depth; the co-reactant by itself, from the clean face, goes on depositing its own metal"}, "°C": [100, 150, 200, 250, 300, 350, 400], "Ni in a cycle": [1.9, 1.8, 4.4, 17, 18, 21, 28], "Al in a cycle": [0.0068, 0.68, 4.4, 17, 25, 37, 100], "Ni from the precursor alone": [0.02, -0.016, 0.026, 0, 0, 0, 0], "atoms from Al(CH3)3 alone, in one dose after a long exposure of the clean face": [0, 0, 0.013, 0.024, 0.78, 8.5, 66], "still_changing_in_the_last_cycle": "75 to 100 °C"}, "optB88-vdW": {"outcomes": {"50 to 250 °C": "self-limited growth, off the film's composition, with solid C favoured", "275 °C": "self-limited growth, off the film's composition, with solid C favoured; a dose converts or removes nearly all of the main solid within reach, so the amounts may depend on that assumed depth", "300 to 350 °C": "self-limited growth, with solid C favoured; a dose converts or removes nearly all of the main solid within reach, so the amounts may depend on that assumed depth", "375 to 400 °C": "self-limited growth, off the film's composition, with solid C favoured; a dose converts or removes nearly all of the main solid within reach, so the amounts may depend on that assumed depth", "425 °C": "growth, off the film's composition, with solid C favoured; a dose converts or removes nearly all of the main solid within reach, so the amounts may depend on that assumed depth; the co-reactant by itself, from the clean face, goes on depositing its own metal", "450 °C": "the cycles deposit an excess of the co-reactant's metal, off the film's composition, with solid C favoured; a dose converts or removes nearly all of the main solid within reach, so the amounts may depend on that assumed depth; the co-reactant by itself, from the clean face, goes on depositing its own metal", "475 to 650 °C": "unlimited growth, off the film's composition, with solid C favoured; a dose converts or removes nearly all of the main solid within reach, so the amounts may depend on that assumed depth; the co-reactant by itself, from the clean face, goes on depositing its own metal"}, "°C": [100, 150, 200, 250, 300, 350, 400], "Ni in a cycle": [3.7, 4.6, 5.9, 6.7, 7.1, 14, 21], "Al in a cycle": [0, 0.048, 0.014, 0.37, 5.8, 17, 33], "Ni from the precursor alone": [-0.027, 0.02, 0.017, 0.076, 0.17, 0.64, 2.0], "atoms from Al(CH3)3 alone, in one dose after a long exposure of the clean face": [0, 0, 0, 0.0066, 0.028, 0.28, 2.8], "still_changing_in_the_last_cycle": "275 °C"}, "RPBE": {"outcomes": {"50 °C": "self-limited growth, off the film's composition", "75 to 225 °C": "self-limited growth, off the film's composition, with solid C favoured", "250 to 325 °C": "self-limited growth, with solid C favoured; a dose converts or removes nearly all of the main solid within reach, so the amounts may depend on that assumed depth", "350 °C": "self-limited growth, off the film's composition, with solid C favoured; a dose converts or removes nearly all of the main solid within reach, so the amounts may depend on that assumed depth", "375 to 450 °C": "growth, off the film's composition, with solid C favoured; a dose converts or removes nearly all of the main solid within reach, so the amounts may depend on that assumed depth; the co-reactant by itself, from the clean face, goes on depositing its own metal", "475 to 500 °C": "the cycles deposit an excess of the co-reactant's metal, off the film's composition, with solid C favoured; a dose converts or removes nearly all of the main solid within reach, so the amounts may depend on that assumed depth; the co-reactant by itself, from the clean face, goes on depositing its own metal", "525 °C": "unlimited growth, off the film's composition, with solid C favoured; a dose converts or removes nearly all of the main solid within reach, so the amounts may depend on that assumed depth; the co-reactant by itself, from the clean face, goes on depositing its own metal", "550 to 650 °C": "the cycles deposit an excess of the co-reactant's metal, off the film's composition, with solid C favoured; a dose converts or removes nearly all of the main solid within reach, so the amounts may depend on that assumed depth; the co-reactant by itself, from the clean face, goes on depositing its own metal"}, "°C": [100, 150, 200, 250, 300, 350, 400], "Ni in a cycle": [0.84, 1.9, 3.7, 7.2, 15, 18, 21], "Al in a cycle": [0, 0.078, 0.33, 5.6, 16, 27, 38], "Ni from the precursor alone": [0.023, 0.02, 0, -0.018, 0.0079, 0, 0], "atoms from Al(CH3)3 alone, in one dose after a long exposure of the clean face": [0.0066, 0, 0.0058, 0.0091, 0.28, 2.1, 11], "still_changing_in_the_last_cycle": "75 to 100 °C"}, "rev-vdW-DF2, if every adsorbate crowds every other": {"50 °C": "no growth of NiAl, with solid AlCl3 favoured", "75 °C": "no growth of NiAl, with solid NiCl2 favoured", "100 to 225 °C": "no growth of NiAl", "250 to 300 °C": "unlimited growth, off the film's composition, with solid NiCl2 favoured", "325 °C": "self-limited growth, off the film's composition", "350 °C": "unlimited growth", "375 °C": "unlimited growth, with solid C favoured", "400 °C": "unlimited growth, off the film's composition, with solid C favoured; a dose converts or removes nearly all of the main solid within reach, so the amounts may depend on that assumed depth; the co-reactant by itself, from the clean face, goes on depositing its own metal", "425 to 450 °C": "unlimited growth, off the film's composition; the co-reactant by itself, from the clean face, goes on depositing its own metal", "475 °C": "unlimited growth, off the film's composition, with solid C favoured; the co-reactant by itself, from the clean face, goes on depositing its own metal", "500 °C": "unlimited growth, with solid C favoured; the co-reactant by itself, from the clean face, goes on depositing its own metal", "525 to 625 °C": "unlimited growth, off the film's composition, with solid C favoured; a dose converts or removes nearly all of the main solid within reach, so the amounts may depend on that assumed depth; the co-reactant by itself, from the clean face, goes on depositing its own metal", "650 °C": "unlimited growth, off the film's composition, with solid C favoured; the co-reactant by itself, from the clean face, goes on depositing its own metal"}, "rev-vdW-DF2, if a metal atom can join or leave the film with one halogen, as at a kink": {"50 to 250 °C": "self-limited growth, off the film's composition, with solid C favoured", "275 °C": "unlimited growth, off the film's composition, with solid C favoured; a dose converts or removes nearly all of the main solid within reach, so the amounts may depend on that assumed depth", "300 to 350 °C": "unlimited growth, with solid C favoured; a dose converts or removes nearly all of the main solid within reach, so the amounts may depend on that assumed depth", "375 to 400 °C": "unlimited growth, off the film's composition, with solid C favoured; a dose converts or removes nearly all of the main solid within reach, so the amounts may depend on that assumed depth", "425 to 650 °C": "unlimited growth, off the film's composition, with solid C favoured; a dose converts or removes nearly all of the main solid within reach, so the amounts may depend on that assumed depth; the co-reactant by itself, from the clean face, goes on depositing its own metal"}}, "one_simulated_cycle": {"about": "Cycle 100 of rev-vdW-DF2's simulation at 225 °C, on each nm². Only the largest amounts are given.", "doses": [{"dose": "NiCl2", "gases_given_off_less_taken_up": {"C2H4(g)": 4.4, "NiCl2(g)": -1.3, "HCl(g)": 0.031}, "left_after_its_purge": {"Ni*": 12, "Cl*": 8.5, "Al(CH3)Cl2*": 2.5, "C*": 0.53}, "change_in_solids": {"Ni(s)": 6.7}}, {"dose": "Al(CH3)3", "gases_given_off_less_taken_up": {"Al(CH3)3(g)": -14, "Al(CH3)2Cl(g)": 13, "H2(g)": 3.7, "CH4(g)": 1.3, "Al(CH3)Cl2(g)": 0.071, "C2H4(g)": 0.021}, "left_after_its_purge": {"Ni*": 12, "CH2*": 8.8, "Al(CH3)*": 2.5, "C*": 0.54}, "change_in_solids": {"Ni(s)": -0.32, "Ni3Al(s)": 0.1}}]}, "simulated_window_up_to_400_°C": {"rev-vdW-DF2": "none", "r²SCAN+rVV10": "none", "optB88-vdW": "none", "RPBE": "none", "agreement": "No functional has one.", "rev-vdW-DF2, if every adsorbate crowds every other": "none", "rev-vdW-DF2, if the steps whose tops weren't found have no barrier": "none", "rev-vdW-DF2, if a metal atom can join or leave the film with one halogen, as at a kink": "none", "self-limited growth, without the window's other conditions": {"rev-vdW-DF2": "50 to 375 °C", "r²SCAN+rVV10": "50 to 325 °C", "optB88-vdW": "50 to 400 °C", "RPBE": "50 to 350 °C"}}}